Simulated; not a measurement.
{"formula": "Sc6MoO12", "space_group": "R-3", "property": "point defect", "of": {"defect": "Mg on Sc's site"}, "method": {"name": "HSE06 supercell at one k-point, with the atoms held where r²SCAN left them after a search in PBEsol, and corrected for its size", "program": "VASP 6.6.1, with our DFT code for the band gap and the permittivities, and pydefect 0.10.1 for the correction"}, "notes": ["Charges from +3 to −1 were calculated, in a supercell of 114 atoms whose images lie 11.0 Å apart. There, at one mean-value k-point, away from Γ, VASP relaxed 14 defect structures with PBEsol, and then, with r²SCAN, the best at each charge that the defect held. A relaxation stops, often at its first step in the second functional, once it is predicted to gain under 4 meV more in the first or 8 meV in the second, and that gain is counted. One that runs out of steps may have up to 50 meV left. The size correction (after Kumagai and Oba) uses a static permittivity of 26 to 48 by axis.", "This Mg has no valence electron left to give once the defect's charge is −1, so at +1 the further holes are on the host's atoms. Only the nearest neighbours are listed, so longer bonds may be left out.", "The remaining notes are on the crystal's structure and ground state.", "The gap in r²SCAN is typically 20 to 30% too narrow, by our tests."], "caution": "Some of these results are doubtful; see the notes after them.", "values": {"host_band_gap_eV": 3.8, "stable_charges": [2, 1, -1], "transition_levels": [{"charges": "+2/+1", "above_valence_band_eV": 0.89, "below_conduction_band_eV": 2.91}, {"charges": "+1/-1", "above_valence_band_eV": 1.14, "below_conduction_band_eV": 2.65}]}, "structure": {"cell": {"a": 9.228, "c": 8.729}, "sites": [["Sc", "18f", 0.0336, 0.2504, 0.6391], ["Mo", "3a", 0, 0, 0], ["O", "18f", 0.0251, 0.185, 0.8798], ["O", "18f", 0.0245, 0.217, 0.3946]], "relaxed_in": "r²SCAN", "starting_structure": "a calculated one from the Alexandria database"}, "ground_state": {"method": "r²SCAN", "program": "our DFT code", "energy_above_hull_meV_per_atom": 9, "magnetic_order": "none"}, "notes_on_the_results": {"notes": ["VASP then ran HSE06 on four of the defect's structures and on the perfect cell, with the atoms held. Those are the states that were stable in r²SCAN or might become so, and the hybrid hasn't tested any other charge. The valence-band top is the perfect cell's highest level, moved by r²SCAN's step from its k-point to the true top, and the gap of 3.8 eV is HSE06's by our DFT code.", "As the Fermi level rises through the gap, the defect's charge goes from +2 to +1, then −1. (+2/+1) lies 0.89 eV above the valence-band top and 2.91 eV below the conduction-band bottom. (+1/−1) lies 1.14 eV above the valence-band top and 2.65 eV below the conduction-band bottom. It takes more than one electron at once (negative U), and there the charge 0 lies 0.45 eV higher.", "Counting from the valence-band top, the study from r²SCAN's energies, in the same gap, has (+2/+1) at 0.82 eV; (+1/−1) at 0.98 eV.", "At a charge of −1, it has 6 O at 1.99 to 2.38 Å, where Sc had 6 O at 2.03 to 2.21 Å. At a charge of +1, it has 5 O at 1.92 to 2.33 Å, where Sc had 6 O at 2.03 to 2.21 Å (of which 1 O is now 2.38 Å away), and lies 0.3 Å off the site, and one O atom has moved 0.8 Å off its site, and two O have formed a bond of 1.52 Å. At a charge of +2, with one unpaired electron and 89% of the atoms' spin on two O, it has 6 O at 1.91 to 2.28 Å, where Sc had 6 O at 2.03 to 2.21 Å (of which 1 O is now 2.68 Å away), and lies 0.4 Å off the site, and one O atom has moved 1.0 Å off its site, and two O have formed a bond of 1.36 Å.", "At a charge of +2, HSE06 leaves a force of 1.8 eV/Å, net of any in the perfect cell, on an atom, so that state might gain up to some tenths of an eV by relaxing.", "In the study in r²SCAN, the last hole at a charge of +2 is bound hardly more deeply, if at all, than one that traps itself in the perfect crystal, which gains 0.68 eV with its self-interaction avoided. So it may belong or pass to the host, and that charge may not be stable. In such a compound of Mo, HSE06's gap may be too wide as well as too narrow, and the levels' depths err with it."], "on_the_method": {"known_error": "Only two deep acceptors' levels were checked, which were 0.06 and 0.13 eV deeper than measured."}}, "run_times": {"this_property": ["Our DFT code, r²SCAN single point (19 atoms, 54 k-points): 12 s on 4 vCPUs (Intel Xeon 6975P-C).", "Our DFT code, HSE06 single point with band energies (19 atoms, 54 k-points, bands at 6 k-points): 1.7 min on 16 vCPUs (AMD EPYC).", "Our DFT code, r²SCAN single point with band energies (19 atoms, 100 k-points, bands at 4 k-points): 14 s on 4 vCPUs (Intel Xeon Platinum 8488C).", "Our DFT code, r²SCAN DFPT Γ-point phonons, permittivity and Born charges with their ground state (19 atoms, 81 k-points, further k-points of its own for the field's response): 41 s on 16 vCPUs (AMD EPYC).", "pydefect, finite-size charge corrections, 28 runs: 2 to 6 s each on 4 vCPUs (AMD EPYC), summing to 86 s.", "Its runs, timed or not, include those on the perfect crystal, and the semilocal search for the defect's structures."]}}